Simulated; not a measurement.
{"formula": "Cu2CdSnTe4", "space_group": "I-42m", "property": "phonon-limited carrier mobility", "of": {"carriers": "electrons"}, "method": {"name": "An attempt at the Boltzmann equation with all phonons and electron–phonon matrix elements in PBEsol at the structure given", "program": "ABINIT 10.8.3"}, "notes": ["The remaining notes are on the crystal's structure and ground state.", "r²SCAN+rVV10 puts Cu's and Ag's filled d levels too high, so such a compound's gap is typically 0.6 to 1.1 eV too narrow, and can close.", "With spin–orbit coupling a gap in r²SCAN+rVV10 is usually too narrow, so it needn't be nearer the real one than the gap without."], "caution": "Some of these results are doubtful; see the notes after them.", "structure": {"cell": {"a": 6.218, "c": 12.3}, "sites": [["Cu", "4d", 0, 0.5, 0.25], ["Cd", "2a", 0, 0, 0], ["Sn", "2b", 0, 0, 0.5], ["Te", "8i", 0.2479, 0.2479, 0.358]], "relaxed_in": "r²SCAN+rVV10", "starting_structure": "a calculated one from the Materials Project"}, "values": {"drift_mobility_300K_cm2_per_V_s": null}, "ground_state": {"method": "r²SCAN+rVV10", "program": "our DFT code", "energy_above_hull_meV_per_atom": 12, "magnetic_order": "none"}, "notes_on_the_results": {"notes": ["No value is given, since we calculate the scattering in PBEsol, in which this crystal's valence and conduction bands overlap or lie under 0.1 eV apart, or else meet once spin–orbit coupling is added."], "on_the_method": {"known_error": "It leaves out defects, dopants, polarons and two-phonon scattering, and our tests, in which ten mobilities came out 0.7 to 3.2 times those measured, had no run that failed a check, as this one did."}}, "run_times": {"this_property": ["ABINIT, PBEsol search for band valleys with its ground state (8 atoms): 12 min on 32 vCPUs (AMD EPYC)."]}}